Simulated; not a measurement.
{"formula": "Zr2PdZn", "space_group": "P4/mmm", "property": "Bader charges", "method": {"name": "r²SCAN, with Bader's analysis of the density", "program": "our DFT code", "known_error": "In our tests on over 100 crystals, our DFT code's and VASP's mean charges of an element differed by 0.01 e in the median, and by about 0.3 e at most, in perchlorates, where our DFT code's match a calculation with all the electrons."}, "notes": ["A Bader charge is not an oxidation state: in a salt it's usually smaller, and in an alloy it also counts how the atoms share the space.", "Our own script averages the atoms' charges, and gives any maximum of the density on a bond between two like atoms of a non-metal or metalloid to those atoms.", "Electrons between the atoms, as in an electride, count as an atom's unless the density has a maximum there."], "caution": "The crystal's structure or ground state is in some doubt; see the notes after the results.", "structure": {"cell": {"a": 4.481, "c": 3.688}, "sites": [["Zr", "2e", 0, 0.5, 0.5], ["Pd", "1a", 0, 0, 0], ["Zn", "1c", 0.5, 0.5, 0]], "relaxed_in": "r²SCAN", "starting_structure": "a calculated one from the Alexandria database"}, "values": {"mean_charges_e": {"Zr": 1.29, "Pd": -1.63, "Zn": -0.94}, "mean_basin_volumes_Å3": {"Zr": 15.7, "Pd": 23.5, "Zn": 19.1}}, "ground_state": {"method": "r²SCAN", "program": "our DFT code", "energy_above_hull_meV_per_atom": 74, "magnetic_order": "antiferromagnetic", "kind_of_order_is_decided_in_this_method": false}, "notes_on_the_results": {"notes": ["The remaining notes are on the crystal's structure and ground state.", "The magnetic order is undecided, since the lowest states are too close to rank with confidence. Only some starts reach its moments, and DFT often gives such a metal moments that the real one lacks, so this one's may not be real."]}, "run_times": {"this_property": ["Our DFT code, r²SCAN single point with Bader charges, 2 runs (8 atoms, 1,440 k-points, spin-polarised): 30 to 34 s each on 16 vCPUs (AMD EPYC)."]}}